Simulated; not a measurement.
{"formula": "Na4CaU3N8", "space_group": "R-3m", "property": "Bader charges", "method": {"name": "r²SCAN, with Bader's analysis of the density", "program": "our DFT code", "known_error": "In our tests on over 100 crystals, our DFT code's and VASP's mean charges of an element differed by 0.01 e in the median, and by about 0.3 e at most, in perchlorates, where our DFT code's match a calculation with all the electrons."}, "notes": ["A Bader charge is not an oxidation state: in a salt it's usually smaller, and in an alloy it also counts how the atoms share the space.", "Our own script averages the atoms' charges, and gives any maximum of the density on a bond between two like atoms of a non-metal or metalloid to those atoms.", "The values leave out spin–orbit coupling.", "The remaining notes are on the crystal's structure and ground state.", "In our tests against measurement, r²SCAN bound U₂N₃ too strongly, by 0.12 to 0.15 eV per atom, though it had UN's formation energy right.", "The gap in r²SCAN is typically 20 to 30% too narrow, by our tests.", "With spin–orbit coupling a gap in r²SCAN is usually too narrow, so it needn't be nearer the real one than the gap without."], "structure": {"cell": {"a": 6.961, "c": 16.728}, "sites": [["Na", "3a", 0, 0, 0], ["Na", "9e", 0.5, 0, 0], ["Ca", "3b", 0, 0, 0.5], ["U", "9d", 0.5, 0, 0.5], ["N", "6c", 0, 0, 0.2312], ["N", "18h", 0.1491, 0.8509, 0.106]], "relaxed_in": "r²SCAN", "starting_structure": "a calculated one from the Alexandria database"}, "values": {"mean_charges_e": {"Na": 0.84, "Ca": 1.47, "U": 2.46, "N": -1.53}, "mean_basin_volumes_Å3": {"Na": 9.1, "Ca": 12.1, "U": 15.9, "N": 17.2}}, "ground_state": {"method": "r²SCAN", "program": "our DFT code", "energy_above_hull_meV_per_atom": 0, "magnetic_order": "none"}, "run_times": {"this_property": ["Our DFT code, r²SCAN single point with Bader charges (16 atoms, 243 k-points): 44 s on 4 vCPUs (Intel Xeon)."]}}